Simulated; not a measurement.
{"molecule": "TaCl2(OEt)", "what": "The cross section and rate for the ionisation of dichloro(ethoxo)tantalum by electrons, with its polarisability, in the gas", "formula": "C2H5Cl2OTa", "ligands": {"OEt": "ethoxo"}, "about": "Each species is calculated as one molecule in vacuum, in its lowest form found. Molecules are chosen to fill series, and some have never been made.", "series": ["The ions of MCl2(OEt), in the gas", "The ions of TaCl2X, in the gas", "The ions of TaClₙ(OEt), in the gas", "The ions of TaCl₃₋ₙ(OEt)ₙ, in the gas"], "method": {"structure": "The lowest form found of the neutral, a singlet, from starts that the learned potential OrbMol-v2 proposed. It was relaxed in ωB97X-D3(BJ), in PySCF.", "cross_section": "The binary-encounter-Bethe (BEB) model of Kim and Rudd (Phys. Rev. A 50, 3954), a formula with no fitted constant, on the binding and kinetic energies of Hartree–Fock orbitals from PySCF 2.15.1. Those are in def2-TZVP. The level with the largest share (92%) of the orbital that ωB97X-D3(BJ)'s ion lacks is moved to ωB97M-V's vertical ionisation energy, as is any that lies above that, and the others keep Hartree–Fock's energies, which are often too deep. The rates depend strongly on those levels, so they're rougher than the peak. It's the total over all the ions that a collision gives, but leaves out excitation followed by autoionisation. Orbitals of like energies are listed together. Atoms beyond Ne have that basis uncontracted, and SBKJC core potentials, after Huo and Kim (Chem. Phys. Lett. 319, 576). Ionisation from those cores is left out.", "on_G₀W₀'s_levels": "The same sum, on ωB97X-D3(BJ)'s orbitals in that basis, with their binding energies from PySCF's G₀W₀ (density-fitted, by analytic continuation), and with no level moved. Each estimates a band of the photoelectron spectrum, without spin–orbit coupling, though beyond about 20 eV a real band often breaks up into satellites. Levels that DFT puts deeper than 40 eV only keep DFT's energies, and are marked so. A level's make-up is Löwdin's, in the free atoms' orbitals. Each spin has levels of its own, which only roughly stand for the ion's multiplets.", "dipole_and_polarisability": "ωB97M-V without its VV10 term, in PySCF, with all electrons in x2c-TZVPPall and diffuse functions. The polarisability is the electronic part alone, from the dipole in small static fields."}, "checks_against_measurements": ["On 1 measured peak cross section of a transition metal's compound, BEB on Hartree–Fock's levels is off by 0.30 Å² (2.0%), but that is too few to judge. BEB on G₀W₀'s levels is off by 9.7%.", "The rates, and the cross sections away from the peak, aren't checked.", "On 23 measured first photoelectron bands of transition metals' compounds (mostly closed shells), G₀W₀ is off by a mean of 0.25 eV (2.6%) and at most 0.7 eV, which passes the limit of 5% that was set beforehand. Their deeper levels aren't checked.", "On 16 measured polarisabilities (of hydrides, halides, three metallocenes and OsO4), ωB97M-V is off by a mean of 0.31 Å³ (3.6%), which passes the limit of 6% that was set beforehand, as do its trends. It had no case like this one, so this counts as unchecked."], "doubts": ["Some of these results are doubtful; see the notes after them."], "vertical_ionisation_energy_eV": {"ωB97M-V": 7.02, "PBE0-D3(BJ)": 6.84, "r²SCAN-D4": 6.78, "B2GP-PLYP-D3(BJ)": 6.8, "CCSD(T)": 6.96}, "Hartree–Fock_orbitals_[binding_eV,kinetic_eV,electrons]": [[8.2, 33.2, 2, "moved to the ionisation energy"], [12.5, 28.2, 2], [12.8, 24.3, 2], [13.0, 27.1, 2], [13.1, 23.0, 2], [13.1, 34.7, 2], [13.2, 41.2, 2], [14.1, 31.0, 2], [14.6, 25.7, 2], [15.1, 30.4, 2], [15.2, 36.8, 2], [17.0, 44.6, 2], [18.4, 31.2, 2], [18.6, 45.0, 2], [23.6, 41.1, 2], [28.1, 40.9, 2], [29.2, 15.9, 4], [36.8, 71.7, 2], [49.9, 46.5, 3], [50.7, 45.9, 3], [89.0, 35.9, 2], [306.7, 435.9, 4], [560.3, 794.3, 2]], "BEB_cross_section_Å²": {"8 eV": 0.293, "10 eV": 0.891, "12 eV": 1.4, "15 eV": 2.98, "20 eV": 6.86, "30 eV": 12.2, "50 eV": 16.6, "70 eV": 17.5, "100 eV": 17.0, "200 eV": 13.5, "500 eV": 7.91, "1000 eV": 4.79}, "its_peak": {"eV": 74, "Å²": 17.5}, "BEB_rate_coefficient_for_Maxwellian_electrons_m³_per_s": {"kT = 2 eV": {"value": 1e-15, "with_the_methods'_highest_and_lowest_ionisation_energies": [1e-15, 1.2e-15]}, "kT = 3 eV": {"value": 5.4e-15, "with_the_methods'_highest_and_lowest_ionisation_energies": [5.4e-15, 5.9e-15]}, "kT = 5 eV": {"value": 2.7e-14, "with_the_methods'_highest_and_lowest_ionisation_energies": [2.7e-14, 2.9e-14]}, "kT = 10 eV": {"value": 1.3e-13, "with_the_methods'_highest_and_lowest_ionisation_energies": [1.3e-13, 1.3e-13]}}, "on_G₀W₀'s_levels": {"G₀W₀_levels_[binding_eV,kinetic_eV,electrons,make-up]": [[6.8, 30.0, 2, "68% Ta 5d, 29% Ta 6s"], [11.7, 37.7, 2, "59% Cl 3p, 27% O 2p"], [12.1, 34.6, 4, "57% Cl 3p, 22% O 2p"], [12.3, 33.2, 2, "46% Cl 3p"], [12.4, 23.3, 4, "88% Cl 3p"], [13.3, 30.3, 2, "57% Cl 3p"], [13.8, 26.8, 2, "69% Cl 3p"], [14.2, 36.6, 2, "41% C 2p, 28% H 1s"], [14.4, 30.3, 2, "44% C 2p, 32% H 1s"], [15.5, 43.2, 2, "44% C 2p, 36% O 2p"], [17.1, 30.5, 2, "54% C 2p, 22% H 1s"], [17.1, 45.7, 2, "40% O 2p, 33% C 2p"], [21.3, 42.8, 2, "31% C 2s, 28% H 1s"], [24.7, 16.0, 4, "90% Cl 3s"], [24.8, 42.7, 2, "50% C 2s, 25% H 1s"], [31.4, 71.9, 2, "64% O 2s"], [45.5, 46.5, 4, "99% Ta 5p", "DFT's"], [46.4, 46.0, 2, "95% Ta 5p", "DFT's"], [80.2, 36.5, 2, "98% Ta 5s", "DFT's"], [280.8, 435.5, 4, "99% C 1s", "DFT's"], [524.2, 793.8, 2, "100% O 1s", "DFT's"]], "BEB_cross_section_Å²": {"8 eV": 0.444, "10 eV": 1.13, "12 eV": 1.71, "15 eV": 4.04, "20 eV": 8.46, "30 eV": 14.4, "50 eV": 18.9, "70 eV": 19.7, "100 eV": 19.0, "200 eV": 14.9, "500 eV": 8.66, "1000 eV": 5.23}, "its_peak": {"eV": 70, "Å²": 19.7}, "BEB_rate_coefficient_for_Maxwellian_electrons_m³_per_s": {"kT = 2 eV": 1.3e-15, "kT = 3 eV": 7e-15, "kT = 5 eV": 3.4e-14, "kT = 10 eV": 1.5e-13}, "agreement": "Its first level, at 6.75 eV, is 3% below ωB97M-V's vertical ionisation energy without its spin–orbit shift. Its peak is 13% above that on Hartree–Fock's levels, and its rate at kT = 3 eV is 30% above theirs."}, "in_ωB97M-V": {"dipole_moment_D": 3.7, "mean_polarisability_Å³": 15.9}, "atoms_in_ωB97X-D3(BJ)_Å": "Ta 0.000 0.000 0.000; Cl 1.338 1.826 -0.251; Cl -0.696 -0.771 2.025; C -1.655 -2.963 -1.975; C -1.019 -1.711 -2.544; O -0.532 -0.885 -1.500; H -0.924 -3.535 -1.399; H -2.027 -3.592 -2.787; H -2.492 -2.705 -1.323; H -1.739 -1.121 -3.116; H -0.172 -1.951 -3.192", "notes_on_the_results": {"doubts": ["In ωB97M-V, TaCl2(OEt) is a mixture of spins (⟨S²⟩ is 0.25, against 0.00 for a pure singlet), and no energy is corrected for that."]}, "run_times": ["ωB97X-D3(BJ) relaxations of a neutral species, with its vibrations, and its single points in four functionals and with spin–orbit coupling, and its ions at that structure, its Hartree–Fock orbitals and its dipole in small fields, in PySCF (11 atoms): 1,914 s on 8 vCPUs (Intel Xeon).", "ωB97X-D3(BJ) single points of a neutral and its cation, with the neutral's Hartree–Fock orbitals and G0W0 levels, in PySCF (11 atoms): 384 s on 8 vCPUs (AMD EPYC)."]}